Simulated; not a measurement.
{"step": "Ni(tmeda)(C2H5)Cl* → Ni(tmeda)(C2H4)Cl* + H*", "abbreviations": {"tmeda": "tetramethylethylenediamine, C6H16N2"}, "face": "NiAl(110)", "about": "Part of a network of reactions for the thermal atomic layer deposition of NiAl on itself. The slab was cut from the crystal at rev-vdW-DF2's lattice (a = 2.881 Å), and is 6.2 Å thick, with its lowest 50% of atoms held and Al and Ni outermost. In rev-vdW-DF2 it had the lowest surface energy of 8 endings of 5 low-index faces that aren't polar, each in its smallest cell, at chemical potentials midway between those of the film's equilibria with its two neighbouring solids. In rev-vdW-DF2's tests of this slab with Cl, CO and an adatom, a finer k-mesh than the energies' moved an energy of adsorption by up to 0.02 eV (1.2%), a wider cell (where the site was the same) by 0.01 eV (1.1%), and more held layers by 0.04 eV (2.9%), where the percentages are of those energies' mean size.", "method": "Plane-wave PAW DFT in our DFT code. rev-vdW-DF2 made the structures and vibrations, from starts that learned potentials proposed, and r²SCAN+rVV10, optB88-vdW and RPBE are single points on those structures. optB88-vdW is close kin to rev-vdW-DF2, so their agreement shows little, and RPBE has no dispersion, so it binds large fragments too weakly. A star marks what is adsorbed. Each fragment is alone in its cell on a clean face, where a film that grows is crowded and rough. Energies are electronic, with no zero-point energy unless they say so. The slab is Al56Ni56, with its lowest 56 atoms held, in a cell of 1.64 nm² by 25 Å, with a dipole correction. Its k-mesh is 2×2 shifted for structures and 3×3 for energies, which are extrapolated from a Gaussian smearing of 0.2 eV. Each energy had a search for lower electronic states. rev-vdW-DF2's also tested for a magnet, and the other methods have spin only where it found one. Wavenumbers are with the slab held still, so by the reduced mass the stretch of a bond to one of its atoms is too low, by up to about half where that atom is much the lighter. Reactants and products are each at their lowest found, and apart, from runs that aren't among those timed here. Atoms count as bonded within 1.22 times the sum of their covalent radii plus 0.1 Å, and hollows of different stacking aren't told apart.", "search": "The learned potential PET-MAD began 18 scans and 40 guesses with the bonds half made, and refined the lowest, which it also tried at 24 other places. Another learned potential climbed from 32 copies of the lowest tops. DFT tried 4 of the lowest paths, and a lower one may exist. Moves between sites and conformers are taken to be faster than the step. One calculator jumped between all these structures, which is the likely cause of any warning on its trajectory's energy.", "known_errors": ["Against 15 barriers of small molecules on Ru, Rh, Ir and NiAl, derived from measurements (three are those of functionals that match molecular beams, one of them RPBE), the mean absolute error was 0.41 eV (46% of the mean size) in rev-vdW-DF2, 0.50 (55%) in r²SCAN+rVV10, 0.35 (39%) in optB88-vdW and 0.16 (18%) in RPBE. On average rev-vdW-DF2 put the 7 from the gas 0.56 eV (77%) too low, the 5 splittings on the surface 0.29 eV (31%) too low and the 3 recombinations 0.28 eV (22%) too high. In rev-vdW-DF2, 29 differences between them of over 0.2 eV (0.87 on average) were 58% off, and 86% had the right sign. So rev-vdW-DF2 missed our pass mark (0.2 eV and 25%, with differences under 50% off and 85% right in sign). RPBE met it. Trends between faces are barely tested. No measured case had a halogen, a precursor or a large ligand, or was on Mo or a silicide.", "In all 26 whole reactions that were checked against tabulated enthalpies (of metal halides, carbonyls and RuO₄), all four methods put the way from the gaseous precursor to the film too far uphill, by a mean 1.6 to 1.9 eV a molecule (47% to 57% of the mean size). Their spread doesn't show this error, and how it's shared among the steps is unknown.", "A random 162 steps were searched again on PET-MAD alone, about three times as hard and from another seed. In rev-vdW-DF2 its top was over 0.1 eV lower (about 14% of a typical barrier) in 24, and that much higher in 11. Only 10 of the lower ones were converged saddles that lead to the products, and those were at most 0.5 eV lower.", "As a test of the program alone, VASP made r²SCAN+rVV10 single points on the same structures for 1099 steps of smaller fragments without spin. Its barriers differed from our DFT code's by a mean 0.004 eV (0.6% of their mean size), and by at most 0.03."], "outcome": "The top is a saddle that was converged on DFT's forces, with a negative curvature along its mode. DFT relaxations from its two sides gave the structures before and after it. Those could stop at 0.05 eV/Å, so either may be a shelf and no true minimum.", "top_above_the_reactants_eV": {"rev-vdW-DF2": 1.4, "r²SCAN+rVV10": 1.33, "optB88-vdW": 1.53, "RPBE": 1.73, "range": "0.40 eV, 27% of their mean size (0.20 eV without RPBE)"}, "reaction_energy_eV": {"rev-vdW-DF2": -0.36, "r²SCAN+rVV10": -0.31, "optB88-vdW": -0.29, "RPBE": 0.25, "range": "0.61 eV, 202% of their mean size (0.07 eV without RPBE)", "signs": "differ, but only by RPBE's"}, "rates": {"about": "By transition-state theory, at kT/h over the highest in free energy of the top and the two sides, with no tunnelling, diffusion or count of equivalent paths. Where two fragments meet, a constant is per site, and is to be multiplied by both coverages. The adsorbate's atoms vibrate harmonically on a rigid slab, with imaginary modes and those under 50 cm⁻¹ raised to that, which understates the entropy of what is loosely bound.", "°C": [200, 300, 400], "forward": {"rev-vdW-DF2_zero_point_change_to_the_top_eV": -0.16, "rev-vdW-DF2_prefactor_over_the_top_at_300_°C_per_s": "9.7e+11", "log10_rate_constant_per_s": {"rev-vdW-DF2": [-1.2, 1.2, 2.8], "r²SCAN+rVV10": [-0.5, 1.7, 3.3], "optB88-vdW": [-2.6, 0.0, 1.8], "RPBE": [-4.8, -1.8, 0.3], "range": [4.3, 3.5, 3.0], "range_without_RPBE": [2.1, 1.7, 1.5]}}, "backward": {"rev-vdW-DF2_zero_point_change_to_the_top_eV": 0.01, "rev-vdW-DF2_prefactor_over_the_top_at_300_°C_per_s": "1.4e+12", "log10_rate_constant_per_s": {"rev-vdW-DF2": [-6.7, -3.4, -1.1], "r²SCAN+rVV10": [-5.5, -2.4, -0.3], "optB88-vdW": [-7.3, -3.9, -1.6], "RPBE": [-3.8, -1.0, 0.9], "range": [3.5, 2.9, 2.5], "range_without_RPBE": [1.8, 1.5, 1.3]}}}, "in_rev-vdW-DF2": {"apart": {"Ni(tmeda)(C2H5)Cl*": "Cl to 1 Al", "Ni(tmeda)(C2H4)Cl*": "Ni to 2 Al; N to 1 Al; Cl to 1 Al", "H*": "H to 1 Al and 2 Ni"}, "along_the_path": {"before": {"eV_against_the_top_on_the_structures_mesh": -1.17, "parting_C5–H8_Å": 1.1, "bonded": "Cl to 1 Al"}, "top": {"eV_against_the_top_on_the_structures_mesh": 0.0, "parting_C5–H8_Å": 1.62, "bonded": "C to 1 Ni; H to 1 Ni; Cl to 1 Al"}, "after": {"eV_against_the_top_on_the_structures_mesh": -0.45, "parting_C5–H8_Å": 2.54, "bonded": "C to 1 Al and 1 Ni; H to 2 Ni; Cl to 1 Al"}}, "at_the_top": {"bonds_to_the_slab_Å": {"C5–Ni(s)": [2.2], "H8–Ni(s)": [1.55], "Cl33–Al(s)": [2.46]}, "own_bonds_Å": {"Ni1–C2": 1.94, "C2–C5": 1.5, "Ni1–N13": 2.1, "C9–N13": 1.48, "N13–C14": 1.48, "N13–C18": 1.48, "C18–C21": 1.51, "Ni1–N24": 2.02, "C21–N24": 1.49, "N24–C25": 1.48, "N24–C29": 1.49, "Ni1–Cl33": 2.17}, "bader_charge_e": -0.29, "bader_charges_e": {"Ni1": 0.61, "C2": -0.14, "C5": -0.16, "C9": 0.3, "N13": -0.94, "C14": 0.28, "C18": 0.31, "C21": 0.3, "N24": -0.91, "C25": 0.3, "C29": 0.26, "Cl33": -0.66}, "work_function_eV": {"clean": 4.87, "with_it": 3.12}, "d_band_centre_of_the_bonded_atoms_when_clean_eV": -1.54, "largest_move_of_a_slab_atom_Å": 0.24, "wavenumbers_cm-1": "982i 30 38 52 60 76 82 97 140 163 184 202 203 212 235 240 248 259 280 285 296 306 322 334 367 381 406 440 449 462 468 493 507 591 596 684 763 791 923 937 963 978 984 998 1025 1033 1051 1070 1077 1081 1103 1107 1145 1169 1192 1213 1229 1235 1262 1270 1334 1363 1371 1378 1384 1387 1410 1416 1419 1421 1425 1435 1442 1444 1447 1451 1457 1463 1672 2813 2891 2892 2897 2899 2900 2923 2929 2935 2961 2972 2993 2996 2998 3010 3011 3030 3047 3050 3065", "structure_Å": "Ni1 0.00 0.00 3.42; C2 -1.32 1.35 3.02; H3 -1.44 1.69 4.07; H4 -2.24 0.85 2.68; C5 -1.08 2.59 2.20; H6 -1.98 3.22 2.15; H7 -0.29 3.21 2.66; H8 -0.02 2.85 1.00; C9 1.98 -0.65 5.40; H10 2.62 -1.34 5.98; H11 2.59 0.20 5.05; H12 1.19 -0.25 6.05; N13 1.42 -1.33 4.22; C14 2.53 -1.77 3.36; H15 3.17 -2.49 3.90; H16 2.13 -2.24 2.46; H17 3.13 -0.90 3.05; C18 0.63 -2.52 4.60; H19 1.21 -3.17 5.29; H20 0.44 -3.10 3.69; C21 -0.66 -2.08 5.24; H22 -0.47 -1.54 6.18; H23 -1.30 -2.95 5.48; N24 -1.40 -1.15 4.33; C25 -2.43 -0.46 5.14; H26 -1.94 0.17 5.89; H27 -3.06 0.16 4.50; H28 -3.06 -1.21 5.64; C29 -2.10 -1.95 3.29; H30 -2.78 -2.69 3.76; H31 -2.69 -1.28 2.66; H32 -1.38 -2.47 2.64; Cl33 1.60 1.20 2.57; Ni(s) -1.03 2.18 0.04; Al(s) 1.37 1.24 0.13"}}, "notes": ["Whatever has over nine atoms other than H is in a wider cell than the rest. Each energy is taken against its own cell's clean slab."], "run_times": ["a search for a fragment's poses with the learned potential PET-MAD (145 atoms): 1,138 s on 16 vCPUs (AMD EPYC).", "a search for a step's saddles with the learned potential PET-MAD (145 atoms): 1,215 s on 16 vCPUs (AMD EPYC).", "rev-vdW-DF2 search for a saddle and its ends in our DFT code, with the learned potential PET-MAD choosing the steps, 2 runs (145 atoms): 2,127 to 3,257 s each on 16 vCPUs (Intel Xeon).", "rev-vdW-DF2 relaxation of a slab in our DFT code (112 atoms): 39 s on 16 vCPUs (AMD EPYC).", "rev-vdW-DF2 single point on a slab in our DFT code, with a search for lower electronic states, 3 runs (112 to 145 atoms): 30 to 352 s each on 16 vCPUs (AMD EPYC).", "r²SCAN+rVV10 single point on a slab in our DFT code, with a search for lower electronic states, 2 runs (112 to 145 atoms): 181 to 985 s each on 16 vCPUs (AMD EPYC, Intel Xeon).", "optB88-vdW single point on a slab in our DFT code, with a search for lower electronic states, 2 runs (112 to 145 atoms): 49 to 80 s each on 16 vCPUs (AMD EPYC).", "RPBE single point on a slab in our DFT code, with a search for lower electronic states, 2 runs (112 to 145 atoms): 39 to 144 s each on 16 vCPUs (AMD EPYC, Intel Xeon).", "searches for saddles and their ends with a learned potential, and not DFT (145 atoms): 25 s on one shared H100.", "rev-vdW-DF2 force constants of an adsorbate by finite differences in our DFT code, 6 runs (145 atoms): 750 to 2,276 s each on 16 vCPUs (AMD EPYC, Intel Xeon)."]}